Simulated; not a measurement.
{"formula": "Ba6Co11Ga2O26", "space_group": "P-3m1", "property": "a calculation that gave no result", "of": {"calculation": "magnetocrystalline anisotropy", "settings": {"functional": "r2SCAN", "self-consistent": false}}, "method": {"name": "magnetocrystalline anisotropy, for the crystal as relaxed in r²SCAN+U (U = 2.3 eV on Co)", "program": "dft"}, "notes": ["The remaining notes are on the crystal's structure and ground state.", "In our tests on oxides, the gap in r²SCAN with a U missed measured ones by 0.5 eV on average, and was about as often too wide as too narrow.", "r²SCAN+U can choose the wrong magnetic order, or give one to a crystal that really has none."], "caution": "The crystal's structure or ground state is in some doubt; see the notes after the results.", "structure": {"cell": {"a": 5.673, "c": 18.948}, "sites": [["Ba", "2c", 0, 0, 0.1933], ["Ba", "2d", "1/3", "2/3", 0.331], ["Ba", "2d", "1/3", "2/3", 0.5533], ["Co", "1a", 0, 0, 0], ["Co", "1b", 0, 0, 0.5], ["Co", "2c", 0, 0, 0.3714], ["Co", "2d", "1/3", "2/3", 0.7302], ["Co", "2d", "1/3", "2/3", 0.878], ["Co", "3e", 0.5, 0, 0], ["Ga", "2d", "1/3", "2/3", 0.15], ["O", "2d", "1/3", "2/3", 0.0518], ["O", "6i", 0.1478, 0.8522, 0.4349], ["O", "6i", 0.1617, 0.8383, 0.6866], ["O", "6i", 0.1807, 0.8193, 0.9433], ["O", "6i", 0.4903, 0.5097, 0.8163]], "relaxed_in": "r²SCAN+U (U = 2.3 eV on Co)", "starting_structure": "a calculated one from the Alexandria database"}, "ground_state": {"method": "r²SCAN+U", "program": "dft", "energy_above_hull_meV_per_atom": 18, "magnetic_order": "ferrimagnetic", "kind_of_order_is_decided_in_this_method": false}, "notes_on_the_results": {"notes": ["The anisotropy is not settled, since r²SCAN loses the gap that the crystal has in its ground state; and since the spins' response to spin–orbit coupling could not be solved in second variation. The finest k-mesh has 98 points, with a smearing of 0.1 eV.", "The remaining notes are on the crystal's structure and ground state.", "The magnetic order is undecided, since the lowest states are too close to rank with confidence."]}, "run_times": {"this_calculation": ["r²SCAN single point with force-theorem magnetic anisotropy, 2 runs (45 atoms, spin-polarised): 5.0 min (36 k-points) and 6.1 min (98 k-points) on 16 vCPUs (Intel Xeon).", "pymatgen, Ewald sums of magnetic dipoles: 1 s on 4 vCPUs (Intel Xeon).", "r²SCAN single point with force-theorem magnetic anisotropy, stopped by an error (45 atoms, 98 k-points, 784-point k-mesh for the non-self-consistent bands, spin-polarised): 21 min on 16 vCPUs (AMD EPYC).", "r²SCAN single point, 2 runs (45 atoms, spin-polarised): 2.1 min (36 k-points) and 5.2 min (98 k-points) on 16 vCPUs (Intel Xeon).", "Together these used 11 vCPU-hours."]}}